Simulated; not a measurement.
{"material": "amorphous SiO₂/largely crystalline HfO₂ with an oxide layer of 50% Sn and 50% Zr", "family": "dipole layers between amorphous silica and largely crystalline hafnia", "design": {"dopant": "Zr", "codopant": "Sn", "share": 50}, "added_cations_1e14_per_cm2": {"Sn": 3.63, "Zr": 3.63}, "method": "Learned potentials made this structure. NEP89 quenched the two films, and PET-MAD relaxed them, and then, with every mass set to 25 u, melted the middle of the stack at 5000 K, held it at 3200 K for 4.5 ps, cooled it to 1400 K in 9 ps and then to 100 K, and relaxed it. r²SCAN at 500 eV (PAW, Γ point, dipole correction) then relaxed it for up to 12 steps, towards 0.12 eV/Å. Atoms tagged 0 stayed where the potentials put them, and those tagged 2 moved as one body. The undoped stacks' and crystalline oxides' values were calculated beforehand in the DFT code, with the same PAW files. A threshold shift is the vacuum step of a blank, which is the same stack with a layer of HfO₂, less this stack's.", "check_against_measurements": "This method missed its check: for six elements, differences between mean shifts were 0.32 V off, where 0.25 was allowed and predicting no change gives 0.44. That supports a large change's direction, and not its size. The other quantities are unchecked. No measured shift was compared for Sn. No measured shift was compared for Zr.", "limits": "There is no silicon channel, gate metal or fixed charge, and the layer was put at the interface by hand. The potentials have no explicit long-range electrostatics. PET-MAD's energies favour large dipoles more than r²SCAN's do, so it probably exaggerates differences between layers. The slab's free faces can set its gap. The melt's height is fixed by an assumed volume for each oxide, which the added thickness mostly repeats.", "note": "This is one small glass. Its step scatters from glass to glass by 0.6 to 1.2 V, depending on the layer, so only the mean of many is a prediction. A state's shares are as the DFT code divides it among the atoms, and another division would give other shares.", "zero_of_the_shifts": "The blank only adds HfO₂ to HfO₂, which should shift nothing, yet its vacuum step lies 0.26 ± 0.05 V from that of the stack with no layer, for an unknown cause. So the zero of these shifts is unsure by about that much, and those from the blank were mostly more negative than the measured ones. This layer's mean shift is negative from the blank and positive from the stack with no layer, so the calculation doesn't show which way it moves a threshold.", "threshold_shift_of_all_cells_V": {"mean": -0.092, "standard_error": 0.066, "cells": 121, "mean_from_the_stack_with_no_layer": 0.193}, "r2SCAN": {"vacuum_step_hafnia_less_silica_eV": -1.522, "slab_gap_eV": 2.426, "highest_filled_state_shares": {"O": 0.96, "Si": 0.0, "Hf": 0.04, "Zr": 0.0, "Sn": 0.0}, "lowest_empty_state_shares": {"O": 0.53, "Si": 0.03, "Hf": 0.01, "Zr": 0.02, "Sn": 0.4}, "threshold_shift_V": 0.029, "largest_force_left_eV_per_angstrom": 0.103, "dopants": {"Sn": {"effective_coordination_number": 4.85, "oxygen_bond_angstrom": 2.043, "share_of_its_oxygens_on_Si": 0.24, "share_of_its_oxygens_on_Hf": 0.59}, "Zr": {"effective_coordination_number": 4.99, "oxygen_bond_angstrom": 2.065, "share_of_its_oxygens_on_Si": 0.26, "share_of_its_oxygens_on_Hf": 0.58}}, "Si_O_Si_bridges": 44, "oxygens_on_one_Si": 8, "O_O_bonds": 0}, "HSE06_on_that_structure": {"vacuum_step_hafnia_less_silica_eV": -1.621, "slab_gap_eV": 3.488}, "structure_from_the_learned_potentials": {"cell_angstrom": [10.5, 10.5, 29.0], "elements": "O Si Si O O Si Si O O Si O O Si O O O O O Si O O O O O O O O O Si O O Si O O O Si Si O O O Si O O O Si O O Si O O Si Si Si O Si O O O O Si O O Si Si Si O Si Si O O O O Hf Hf O Hf Hf O O O Hf Hf O O O O O O O O O O Hf O O O Hf Hf Hf O O O O O O Hf O Hf O O O O O O O O O Hf Hf Hf O O O Hf O O O Hf O O Hf Hf Hf O O Hf O O Hf O O Hf O Hf O O O O O Zr Sn O O Sn Zr O O Zr O O O O Sn O Zr O O Sn", "tags": "100010111110100100110000101010101110111100001000010111000110101000100110121112112212122212122221121221112221121211222221211111121211212222111122111111111111111111111111", "positions_angstrom": [[10.065, 10.42, 10.004], [2.773, 7.508, 6.082], [5.548, 6.995, 6.886], [3.584, 1.217, 7.827], [3.077, 2.71, 10.204], [3.217, 6.475, 8.592], [8.977, 5.065, 10.335], [4.504, 2.83, 12.59], [3.755, 0.217, 10.026], [3.779, 10.324, 11.591], [8.553, 2.23, 9.444], [2.497, 7.604, 7.681], [4.867, 2.267, 14.071], [8.548, 8.969, 5.924], [0.393, 4.509, 6.661], [10.442, 9.042, 12.234], [6.854, 7.806, 7.398], [10.115, 5.268, 9.024], [4.0, 1.646, 9.354], [3.141, 8.828, 11.623], [9.142, 8.653, 8.494], [6.147, 5.694, 6.124], [2.276, 0.732, 5.694], [8.913, 0.657, 7.461], [2.488, 4.475, 12.042], [10.33, 0.14, 5.317], [3.892, 2.953, 15.218], [8.212, 4.478, 7.368], [9.606, 10.228, 11.568], [4.796, 1.503, 5.544], [9.36, 3.791, 11.281], [2.027, 4.667, 6.614], [2.99, 6.731, 10.142], [8.037, 9.85, 11.848], [5.498, 2.293, 9.725], [0.05, 9.358, 8.915], [5.918, 3.915, 9.599], [2.811, 0.726, 12.503], [5.415, 10.376, 11.872], [1.415, 6.937, 12.093], [6.69, 4.342, 6.825], [7.545, 0.778, 5.201], [4.416, 7.71, 5.93], [2.776, 3.269, 6.205], [6.847, 0.295, 11.24], [5.593, 3.934, 7.967], [2.401, 5.958, 5.646], [9.656, 5.201, 7.476], [9.346, 6.672, 6.865], [7.29, 1.842, 11.653], [8.824, 0.057, 5.929], [3.718, 3.637, 11.396], [2.106, 7.866, 10.877], [1.035, 8.393, 9.806], [1.202, 10.078, 6.022], [2.55, 5.073, 8.102], [4.798, 6.534, 8.246], [9.112, 6.35, 11.326], [4.84, 4.576, 10.628], [6.364, 1.635, 5.958], [7.373, 4.677, 9.909], [6.475, 1.238, 7.54], [8.767, 2.305, 11.103], [3.366, 1.736, 6.312], [7.773, 1.135, 8.523], [0.888, 9.844, 7.612], [2.201, 5.742, 13.013], [8.456, 7.984, 7.19], [6.737, 3.186, 5.713], [3.598, 6.173, 13.655], [7.104, 0.113, 9.632], [1.851, 8.677, 5.428], [4.666, 3.045, 19.754], [4.65, 2.087, 23.374], [10.039, 9.688, 20.131], [8.117, 3.358, 19.593], [1.1, 8.12, 19.741], [2.899, 0.938, 23.798], [2.941, 1.968, 19.899], [7.14, 2.468, 17.642], [2.897, 10.004, 22.27], [6.402, 10.003, 22.268], [4.565, 6.973, 18.034], [4.65, 3.34, 21.792], [4.705, 9.734, 18.033], [6.402, 8.63, 23.738], [9.9, 8.629, 23.75], [8.161, 8.592, 21.787], [9.589, 1.995, 19.36], [2.897, 6.191, 23.799], [6.267, 9.766, 20.117], [4.65, 0.615, 21.983], [9.897, 4.749, 22.274], [8.149, 5.868, 21.979], [6.401, 0.938, 23.797], [7.841, 7.484, 17.592], [8.048, 8.487, 19.687], [4.649, 7.337, 23.37], [2.912, 5.654, 18.457], [1.141, 8.591, 21.787], [8.152, 3.342, 21.79], [8.534, 7.786, 14.214], [6.409, 7.257, 19.823], [6.747, 10.085, 16.331], [1.149, 0.618, 21.981], [2.896, 4.751, 22.277], [4.648, 5.865, 21.984], [1.07, 3.085, 19.603], [6.342, 4.554, 20.109], [6.401, 3.379, 23.745], [4.631, 1.767, 17.914], [8.152, 0.618, 21.978], [2.988, 9.756, 20.089], [1.156, 6.648, 18.261], [1.148, 3.34, 21.794], [2.895, 8.63, 23.738], [6.399, 6.19, 23.797], [8.152, 2.085, 23.372], [6.399, 4.752, 22.274], [6.292, 5.843, 18.361], [4.65, 8.59, 21.787], [1.294, 9.435, 18.185], [2.922, 7.195, 19.946], [6.398, 0.619, 18.405], [2.78, 0.157, 16.344], [1.617, 4.047, 17.949], [10.037, 4.816, 16.396], [8.151, 7.337, 23.37], [9.962, 4.356, 20.142], [9.895, 3.377, 23.748], [1.288, 8.917, 16.15], [2.944, 0.535, 18.436], [1.146, 7.338, 23.371], [2.886, 4.48, 20.153], [9.896, 6.186, 23.799], [9.9, 9.999, 22.272], [9.899, 0.934, 23.799], [1.147, 5.866, 21.983], [4.604, 8.371, 19.651], [1.19, 1.507, 18.19], [2.918, 5.451, 16.332], [10.086, 0.29, 18.372], [2.899, 3.38, 23.749], [1.148, 2.084, 23.376], [10.193, 7.654, 16.334], [6.412, 1.951, 19.972], [3.139, 8.162, 15.873], [9.799, 10.156, 16.476], [4.721, 4.368, 18.216], [1.27, 4.256, 15.817], [9.678, 6.211, 17.736], [6.308, 2.623, 14.682], [0.928, 5.598, 14.037], [4.361, 6.527, 15.473], [4.779, 9.651, 15.842], [8.148, 10.111, 18.502], [5.903, 5.311, 16.23], [2.234, 0.961, 14.439], [9.664, 7.251, 19.549], [1.153, 9.825, 14.458], [5.624, 8.008, 15.141], [4.528, 0.653, 14.398], [9.904, 7.252, 12.909], [8.133, 4.968, 18.313], [5.641, 3.282, 16.476], [1.139, 2.524, 14.899], [9.78, 1.319, 11.934], [8.353, 8.757, 16.005]]}, "structure_after_r2SCAN": {"cell_angstrom": [10.5, 10.5, 29.0], "elements": "O Si Si O O Si Si O O Si O O Si O O O O O Si O O O O O O O O O Si O O Si O O O Si Si O O O Si O O O Si O O Si O O Si Si Si O Si O O O O Si O O Si Si Si O Si Si O O O O Hf Hf O Hf Hf O O O Hf Hf O O O O O O O O O O Hf O O O Hf Hf Hf O O O O O O Hf O Hf O O O O O O O O O Hf Hf Hf O O O Hf O O O Hf O O Hf Hf Hf O O Hf O O Hf O O Hf O Hf O O O O O Zr Sn O O Sn Zr O O Zr O O O O Sn O Zr O O Sn", "tags": "100010111110100100110000101010101110111100001000010111000110101000100110121112112212122212122221121221112221121211222221211111121211212222111122111111111111111111111111", "positions_angstrom": [[10.094, 10.449, 9.984], [2.773, 7.508, 6.082], [5.548, 6.995, 6.886], [3.584, 1.217, 7.827], [3.075, 2.684, 10.156], [3.217, 6.475, 8.592], [8.965, 5.068, 10.312], [4.542, 2.838, 12.491], [3.835, 0.182, 9.972], [3.833, 10.299, 11.531], [8.546, 2.235, 9.444], [2.497, 7.604, 7.681], [4.946, 2.252, 13.944], [8.548, 8.969, 5.924], [0.393, 4.509, 6.661], [10.49, 9.063, 12.196], [6.854, 7.806, 7.398], [10.115, 5.268, 9.024], [4.029, 1.638, 9.333], [3.155, 8.827, 11.606], [9.142, 8.653, 8.494], [6.147, 5.694, 6.124], [2.276, 0.732, 5.694], [8.913, 0.657, 7.461], [2.47, 4.45, 11.97], [10.33, 0.14, 5.317], [3.959, 2.918, 15.095], [8.212, 4.478, 7.368], [9.649, 10.257, 11.548], [4.796, 1.503, 5.544], [9.34, 3.809, 11.275], [2.027, 4.667, 6.614], [2.997, 6.741, 10.138], [8.091, 9.843, 11.824], [5.514, 2.3, 9.724], [0.05, 9.358, 8.915], [5.917, 3.925, 9.587], [2.865, 0.75, 12.39], [5.46, 10.31, 11.834], [1.401, 6.937, 12.039], [6.69, 4.342, 6.825], [7.545, 0.778, 5.201], [4.416, 7.71, 5.93], [2.776, 3.269, 6.205], [6.887, 0.262, 11.22], [5.593, 3.934, 7.967], [2.401, 5.958, 5.646], [9.656, 5.201, 7.476], [9.346, 6.672, 6.865], [7.304, 1.811, 11.649], [8.824, 0.057, 5.929], [3.71, 3.634, 11.325], [2.11, 7.877, 10.855], [1.037, 8.39, 9.79], [1.202, 10.078, 6.022], [2.55, 5.073, 8.102], [4.798, 6.534, 8.246], [9.08, 6.377, 11.271], [4.811, 4.598, 10.57], [6.364, 1.635, 5.958], [7.362, 4.686, 9.9], [6.475, 1.238, 7.54], [8.769, 2.314, 11.1], [3.366, 1.736, 6.312], [7.773, 1.135, 8.523], [0.888, 9.844, 7.612], [2.216, 5.737, 12.918], [8.456, 7.984, 7.19], [6.737, 3.186, 5.713], [3.638, 6.18, 13.493], [7.123, 0.096, 9.615], [1.851, 8.677, 5.428], [4.699, 3.064, 19.568], [4.686, 2.091, 23.178], [10.082, 9.712, 19.937], [8.153, 3.386, 19.394], [1.152, 8.154, 19.544], [2.935, 0.943, 23.603], [2.981, 1.976, 19.716], [7.201, 2.507, 17.498], [2.933, 10.009, 22.075], [6.438, 10.007, 22.074], [4.6, 6.996, 17.844], [4.686, 3.344, 21.597], [4.74, 9.746, 17.866], [6.438, 8.634, 23.544], [9.936, 8.633, 23.555], [8.197, 8.596, 21.592], [9.626, 2.02, 19.175], [2.933, 6.195, 23.604], [6.3, 9.781, 19.927], [4.686, 0.62, 21.788], [9.933, 4.754, 22.08], [8.185, 5.872, 21.784], [6.437, 0.942, 23.602], [7.89, 7.532, 17.407], [8.09, 8.508, 19.496], [4.685, 7.342, 23.175], [2.945, 5.671, 18.277], [1.177, 8.596, 21.592], [8.188, 3.346, 21.595], [8.462, 7.846, 14.052], [6.449, 7.284, 19.628], [6.775, 10.117, 16.168], [1.185, 0.623, 21.786], [2.932, 4.755, 22.082], [4.684, 5.869, 21.789], [1.095, 3.094, 19.427], [6.376, 4.569, 19.912], [6.437, 3.384, 23.55], [4.684, 1.78, 17.738], [8.188, 0.623, 21.783], [3.001, 9.754, 19.893], [1.206, 6.705, 18.034], [1.184, 3.345, 21.599], [2.931, 8.635, 23.543], [6.435, 6.194, 23.602], [8.188, 2.09, 23.177], [6.435, 4.756, 22.079], [6.331, 5.866, 18.179], [4.686, 8.594, 21.592], [1.318, 9.471, 17.984], [2.959, 7.206, 19.754], [6.433, 0.635, 18.252], [2.842, 0.167, 16.178], [1.644, 4.078, 17.794], [10.032, 4.817, 16.235], [8.187, 7.342, 23.175], [10.002, 4.378, 19.946], [9.931, 3.382, 23.553], [1.326, 8.935, 15.963], [2.977, 0.555, 18.259], [1.182, 7.343, 23.176], [2.934, 4.49, 19.966], [9.932, 6.19, 23.604], [9.936, 10.004, 22.077], [9.935, 0.939, 23.604], [1.183, 5.87, 21.788], [4.639, 8.38, 19.462], [1.23, 1.534, 18.009], [2.967, 5.446, 16.164], [10.119, 0.322, 18.186], [2.935, 3.384, 23.554], [1.184, 2.089, 23.181], [10.222, 7.676, 16.089], [6.443, 1.966, 19.803], [3.171, 8.172, 15.678], [9.806, 10.186, 16.296], [4.759, 4.39, 18.034], [1.281, 4.267, 15.683], [9.717, 6.26, 17.526], [6.386, 2.636, 14.538], [0.983, 5.578, 13.971], [4.396, 6.532, 15.307], [4.814, 9.654, 15.684], [8.185, 10.143, 18.334], [5.948, 5.324, 16.049], [2.294, 1.022, 14.314], [9.718, 7.292, 19.336], [1.189, 9.909, 14.316], [5.662, 8.011, 15.004], [4.612, 0.649, 14.251], [9.882, 7.29, 12.826], [8.174, 5.026, 18.138], [5.704, 3.303, 16.318], [1.157, 2.544, 14.765], [9.803, 1.344, 11.921], [8.365, 8.809, 15.831]]}, "run_times": ["melt and quench of 2 cells with the learned potential PET-MAD, 64 runs (168 atoms): 2,034 to 7,077 s each on 4 vCPUs (AMD EPYC, Intel Xeon).", "r²SCAN relaxation, 127 runs (168 atoms): 129 to 1,223 s each on 16 vCPUs (AMD EPYC, Intel Xeon).", "HSE06 single point, 4 runs (168 atoms): 592 to 696 s each on 16 vCPUs (AMD EPYC, Intel Xeon)."]}